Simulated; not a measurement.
{"material": "Mo(110) on TiSi-ended Ti₅Si₃(10−11) (Mn₅Si₃ structure)", "family": "metal films on silicides and a germanide", "design": {"metal": "Mo(110)", "substrate": "Ti5Si3(10-11):TiSi"}, "interface": "Mo(110) on TiSi-ended Ti₅Si₃(10−11) (Mn₅Si₃ structure)", "metal_structure": "bcc", "model": "A clean film on a clean face, at 0 K. It is strained to a common cell with at least six of its atoms to a layer, and never to a smaller one or a multiple of that, even where the two lattices match, so it usually meets the face at many different sites. The work of adhesion is the work to part them, or twice the metal's surface energy if that is less. The contact angle follows from it by the Young–Dupré equation.", "method": "r²SCAN+rVV10 with PAW at 450 eV, in the DFT code. The learned potential PET-MAD searched for the face's reconstruction and the film's placing, and DFT relaxed the lowest that it found, with the ceramic's lower half held and the film's outer layers rigid. There is no dipole correction. Each material's crystal and surface energy, and an insulator's band edges, were calculated once beforehand, and aren't among this design's timed runs.", "check_against_measurements": {"summary": "No measurement of wetting was found for these crystals, so the values are unchecked. On insulating oxides and halides, the same method's changes were 0.73 J/m² off, against 0.84 for predicting none.", "properties": {}}, "warnings": ["This face's ending names its highest atoms, or an ionic crystal's highest cation, which needn't make up its whole outer plane."], "caution": "Some of these results are doubtful; see the notes after them.", "work_of_adhesion_J_per_m2": 3.96, "work_to_part_J_per_m2": 3.96, "work_to_part_before_sides_relax_J_per_m2": 4.84, "work_to_part_by_PET_MAD_J_per_m2": 3.56, "given_back_as_sides_relax_J_per_m2": {"film": 0.62, "ceramic": 0.26}, "contact_angle_degrees": 80, "metal_surface_energy_J_per_m2": 3.37, "ceramic_surface_energy_mean_of_both_faces_J_per_m2": 2.6, "first_layer_above_highest_ceramic_atom_angstrom": 1.76, "first_layer_to_nearest_ceramic_atom": {"Mo–Ti": {"least_angstrom": 2.26, "mean_angstrom": 2.86, "film_atoms": 18, "film_atoms_near_the_least": 4, "near_means_within_angstrom": 0.35}, "Mo–Si": {"least_angstrom": 2.38, "mean_angstrom": 2.91, "film_atoms": 18, "film_atoms_near_the_least": 11, "near_means_within_angstrom": 0.35}}, "in_the_top_angstrom_of_a_cell_of_the_bare_face": "3 Ti and 3 Si", "area_angstrom2": 122.1, "film_principal_strains": [0.0055, -0.0348], "angle_as_laid_between_film_shortest_in_plane_bond_and_face_shortest_repeat_degrees": 20.2, "k_mesh": [4, 2, 1], "crystals": ["Ti₅Si₃ is indexed in P63/mcm, with a = 7.432 Å, c = 5.100 Å, as DFT relaxed it. It started from the Crystallography Open Database's entry 1541130, which PET-MAD relaxed first."], "structure_relaxed_by_PET_MAD": {"cell_angstrom": [[3.064, 6.771, 0.0], [-14.963, 6.771, 0.0], [0.0, 0.0, 30.635]], "elements": ["Ti", "Ti", "Ti", "Ti", "Si", "Si", "Ti", "Ti", "Ti", "Ti", "Si", "Si", "Ti", "Ti", "Si", "Si", "Ti", "Ti", "Ti", "Ti", "Si", "Si", "Ti", "Ti", "Ti", "Ti", "Si", "Si", "Ti", "Ti", "Si", "Si", "Ti", "Ti", "Ti", "Ti", "Si", "Si", "Ti", "Ti", "Ti", "Ti", "Si", "Si", "Ti", "Ti", "Si", "Si", "Ti", "Ti", "Ti", "Ti", "Si", "Si", "Ti", "Ti", "Ti", "Ti", "Si", "Si", "Ti", "Ti", "Si", "Si", "Ti", "Ti", "Ti", "Ti", "Si", "Si", "Ti", "Ti", "Ti", "Ti", "Si", "Si", "Ti", "Ti", "Si", "Si", "Ti", "Ti", "Ti", "Ti", "Si", "Si", "Ti", "Ti", "Ti", "Ti", "Si", "Si", "Ti", "Ti", "Si", "Si", "Mo", "Mo", "Mo", "Mo", "Mo", "Mo", "Mo", "Mo", "Mo", "Mo", "Mo", "Mo", "Mo", "Mo", "Mo", "Mo", "Mo", "Mo", "Mo", "Mo", "Mo", "Mo", "Mo", "Mo", "Mo", "Mo", "Mo", "Mo", "Mo", "Mo", "Mo", "Mo", "Mo", "Mo", "Mo", "Mo", "Mo", "Mo", "Mo", "Mo", "Mo", "Mo", "Mo", "Mo", "Mo", "Mo", "Mo", "Mo", "Mo", "Mo", "Mo", "Mo", "Mo", "Mo", "Mo", "Mo", "Mo", "Mo", "Mo", "Mo", "Mo", "Mo", "Mo", "Mo", "Mo", "Mo", "Mo", "Mo", "Mo", "Mo", "Mo", "Mo"], "positions_angstrom": [[-3.651, 2.605, 5.5], [-9.601, 9.376, 5.5], [1.181, 2.77, 5.7], [-4.768, 9.541, 5.7], [-0.786, 6.891, 5.846], [-9.8, 6.891, 5.846], [1.796, 7.247, 5.846], [-7.218, 7.247, 5.846], [-5.739, 4.661, 6.399], [-11.688, 11.432, 6.399], [-4.654, 7.025, 6.165], [-13.667, 7.025, 6.165], [-2.682, 5.23, 6.44], [-8.632, 12.001, 6.44], [-1.295, 3.04, 6.533], [-7.244, 9.811, 6.533], [-2.668, 8.343, 7.215], [-11.682, 8.343, 7.215], [0.328, 4.964, 7.283], [-8.686, 4.964, 7.283], [-4.104, 3.46, 7.873], [-10.054, 10.23, 7.873], [-2.686, 1.252, 7.895], [-8.636, 8.023, 7.895], [0.307, 1.906, 8.243], [-5.643, 8.677, 8.243], [2.285, 6.273, 8.226], [-6.728, 6.273, 8.226], [-4.134, 5.951, 8.548], [-13.148, 5.951, 8.548], [-1.558, 6.375, 8.6], [-10.572, 6.375, 8.6], [-6.443, 3.924, 9.23], [-12.392, 10.694, 9.23], [-1.888, 3.914, 9.218], [-7.838, 10.685, 9.218], [-3.666, 8.21, 9.786], [-12.68, 8.21, 9.786], [-1.084, 8.627, 9.914], [-10.098, 8.627, 9.914], [0.384, 5.937, 10.229], [-8.629, 5.937, 10.229], [-1.565, 1.589, 10.231], [-7.514, 8.36, 10.231], [-5.594, 6.61, 10.554], [-14.608, 6.61, 10.554], [-4.212, 4.385, 10.652], [-10.162, 11.156, 10.652], [0.366, 2.905, 11.248], [-5.57, 9.682, 11.259], [-2.57, 6.251, 11.196], [-11.575, 6.251, 11.247], [1.993, 4.773, 11.84], [-7.002, 4.8, 11.86], [-2.532, 9.315, 11.902], [-11.587, 9.321, 11.883], [-2.559, 3.222, 12.25], [-8.488, 10.006, 12.226], [-0.618, 7.534, 12.188], [-9.642, 7.586, 12.286], [-1.088, 0.513, 12.57], [-7.041, 7.348, 12.59], [-4.448, 7.691, 12.634], [-13.476, 7.719, 12.664], [-0.37, 5.228, 13.287], [-9.344, 5.256, 13.33], [-4.727, 5.232, 13.194], [-10.767, 12.019, 13.217], [-0.631, 2.756, 13.925], [-6.61, 9.567, 13.971], [-4.044, 9.925, 13.9], [-13.003, 9.962, 13.981], [-2.517, 7.19, 14.223], [-11.529, 7.292, 14.271], [-4.459, 2.932, 14.229], [-10.387, 9.663, 14.121], [0.429, 7.913, 14.47], [-8.495, 7.774, 14.684], [1.797, 5.737, 14.712], [-7.015, 5.63, 14.492], [-2.551, 4.25, 15.582], [-8.56, 11.106, 15.058], [-5.501, 7.495, 15.285], [-14.359, 7.479, 15.271], [-0.802, 6.16, 15.847], [-10.153, 6.162, 16.135], [0.434, 3.947, 16.124], [-8.368, 4.116, 16.151], [-5.37, 4.538, 16.124], [-11.39, 11.394, 16.105], [-3.482, 8.81, 16.087], [-12.534, 9.023, 16.378], [-3.975, 1.914, 16.561], [-9.961, 8.851, 16.499], [-1.259, 2.097, 16.279], [-7.345, 9.259, 16.508], [-8.444, 14.171, 18.268], [-8.61, 11.505, 18.001], [-5.661, 15.699, 18.644], [-11.072, 15.261, 18.283], [-11.056, 12.661, 18.387], [-8.255, 16.791, 18.522], [-13.481, 16.513, 18.471], [-13.568, 13.46, 17.316], [-10.618, 17.932, 18.466], [-15.808, 17.726, 18.406], [-15.968, 14.924, 18.792], [-13.113, 19.092, 18.314], [-18.375, 18.806, 18.429], [-18.43, 16.23, 18.43], [-15.58, 20.304, 17.984], [-5.898, 13.099, 18.367], [-21.07, 17.229, 18.532], [-18.038, 21.367, 18.294], [-7.09, 14.923, 20.681], [-7.26, 12.353, 20.588], [-7.415, 9.71, 20.669], [-9.586, 16.026, 20.654], [-9.756, 13.428, 20.54], [-9.914, 10.828, 20.666], [-12.053, 17.202, 20.654], [-12.281, 14.552, 20.59], [-12.433, 11.934, 20.653], [-14.527, 18.397, 20.624], [-14.713, 15.74, 20.76], [-14.862, 13.047, 20.637], [-16.989, 19.515, 20.598], [-17.224, 16.904, 20.688], [-17.428, 14.2, 20.658], [-19.487, 20.604, 20.668], [-19.688, 18.01, 20.678], [-19.86, 15.324, 20.598], [-8.395, 14.21, 22.912], [-8.585, 11.576, 22.912], [-5.711, 15.714, 22.912], [-10.889, 15.338, 22.912], [-11.079, 12.705, 22.912], [-8.205, 16.843, 22.912], [-13.383, 16.466, 22.912], [-13.573, 13.833, 22.912], [-10.699, 17.971, 22.912], [-15.877, 17.595, 22.912], [-16.067, 14.962, 22.912], [-13.193, 19.1, 22.912], [-18.371, 18.724, 22.912], [-18.56, 16.09, 22.912], [-15.687, 20.228, 22.912], [-5.901, 13.081, 22.912], [-21.054, 17.219, 22.912], [-18.181, 21.357, 22.912], [-7.053, 14.962, 25.135], [-7.243, 12.329, 25.135], [-7.433, 9.696, 25.135], [-9.547, 16.09, 25.135], [-9.737, 13.457, 25.135], [-9.927, 10.824, 25.135], [-12.041, 17.219, 25.135], [-12.231, 14.586, 25.135], [-12.421, 11.952, 25.135], [-14.535, 18.347, 25.135], [-14.725, 15.714, 25.135], [-14.915, 13.081, 25.135], [-17.029, 19.476, 25.135], [-17.219, 16.843, 25.135], [-17.408, 14.21, 25.135], [-19.522, 20.604, 25.135], [-19.712, 17.971, 25.135], [-19.902, 15.338, 25.135]]}, "structure_relaxed_by_DFT": {"cell_angstrom": [[3.064, 6.771, 0.0], [-14.963, 6.771, 0.0], [0.0, 0.0, 30.635]], "elements": ["Ti", "Ti", "Ti", "Ti", "Si", "Si", "Ti", "Ti", "Ti", "Ti", "Si", "Si", "Ti", "Ti", "Si", "Si", "Ti", "Ti", "Ti", "Ti", "Si", "Si", "Ti", "Ti", "Ti", "Ti", "Si", "Si", "Ti", "Ti", "Si", "Si", "Ti", "Ti", "Ti", "Ti", "Si", "Si", "Ti", "Ti", "Ti", "Ti", "Si", "Si", "Ti", "Ti", "Si", "Si", "Ti", "Ti", "Ti", "Ti", "Si", "Si", "Ti", "Ti", "Ti", "Ti", "Si", "Si", "Ti", "Ti", "Si", "Si", "Ti", "Ti", "Ti", "Ti", "Si", "Si", "Ti", "Ti", "Ti", "Ti", "Si", "Si", "Ti", "Ti", "Si", "Si", "Ti", "Ti", "Ti", "Ti", "Si", "Si", "Ti", "Ti", "Ti", "Ti", "Si", "Si", "Ti", "Ti", "Si", "Si", "Mo", "Mo", "Mo", "Mo", "Mo", "Mo", "Mo", "Mo", "Mo", "Mo", "Mo", "Mo", "Mo", "Mo", "Mo", "Mo", "Mo", "Mo", "Mo", "Mo", "Mo", "Mo", "Mo", "Mo", "Mo", "Mo", "Mo", "Mo", "Mo", "Mo", "Mo", "Mo", "Mo", "Mo", "Mo", "Mo", "Mo", "Mo", "Mo", "Mo", "Mo", "Mo", "Mo", "Mo", "Mo", "Mo", "Mo", "Mo", "Mo", "Mo", "Mo", "Mo", "Mo", "Mo", "Mo", "Mo", "Mo", "Mo", "Mo", "Mo", "Mo", "Mo", "Mo", "Mo", "Mo", "Mo", "Mo", "Mo", "Mo", "Mo", "Mo", "Mo"], "positions_angstrom": [[-3.651, 2.605, 5.5], [-9.601, 9.376, 5.5], [1.181, 2.77, 5.7], [-4.768, 9.541, 5.7], [-0.786, 6.891, 5.846], [-9.8, 6.891, 5.846], [1.796, 7.247, 5.846], [-7.218, 7.247, 5.846], [-5.739, 4.661, 6.399], [-11.688, 11.432, 6.399], [-4.654, 7.025, 6.165], [-13.667, 7.025, 6.165], [-2.682, 5.23, 6.44], [-8.632, 12.001, 6.44], [-1.295, 3.04, 6.533], [-7.244, 9.811, 6.533], [-2.668, 8.343, 7.215], [-11.682, 8.343, 7.215], [0.328, 4.964, 7.283], [-8.686, 4.964, 7.283], [-4.104, 3.46, 7.873], [-10.054, 10.23, 7.873], [-2.686, 1.252, 7.895], [-8.636, 8.023, 7.895], [0.307, 1.906, 8.243], [-5.643, 8.677, 8.243], [2.285, 6.273, 8.226], [-6.728, 6.273, 8.226], [-4.134, 5.951, 8.548], [-13.148, 5.951, 8.548], [-1.558, 6.375, 8.6], [-10.572, 6.375, 8.6], [-6.443, 3.924, 9.23], [-12.392, 10.694, 9.23], [-1.888, 3.914, 9.218], [-7.838, 10.685, 9.218], [-3.666, 8.21, 9.786], [-12.68, 8.21, 9.786], [-1.084, 8.627, 9.914], [-10.098, 8.627, 9.914], [0.384, 5.937, 10.229], [-8.629, 5.937, 10.229], [-1.565, 1.589, 10.231], [-7.514, 8.36, 10.231], [-5.594, 6.61, 10.554], [-14.608, 6.61, 10.554], [-4.212, 4.385, 10.652], [-10.162, 11.156, 10.652], [0.385, 2.892, 11.239], [-5.552, 9.691, 11.234], [-2.564, 6.253, 11.181], [-11.57, 6.252, 11.228], [1.995, 4.772, 11.838], [-7.006, 4.82, 11.873], [-2.53, 9.326, 11.89], [-11.58, 9.32, 11.865], [-2.548, 3.224, 12.235], [-8.477, 9.991, 12.21], [-0.611, 7.54, 12.181], [-9.647, 7.596, 12.301], [-1.079, 0.514, 12.563], [-7.03, 7.364, 12.587], [-4.433, 7.689, 12.621], [-13.458, 7.709, 12.651], [-0.33, 5.235, 13.264], [-9.337, 5.275, 13.357], [-4.721, 5.22, 13.165], [-10.737, 12.006, 13.189], [-0.625, 2.768, 13.922], [-6.607, 9.58, 13.98], [-4.038, 9.939, 13.871], [-12.987, 9.957, 13.967], [-2.47, 7.188, 14.163], [-11.533, 7.286, 14.27], [-4.47, 2.918, 14.22], [-10.36, 9.642, 14.082], [0.455, 7.906, 14.46], [-8.472, 7.787, 14.673], [1.828, 5.729, 14.694], [-6.983, 5.646, 14.488], [-2.511, 4.252, 15.507], [-8.558, 11.092, 15.038], [-5.412, 7.528, 15.283], [-14.339, 7.47, 15.21], [-0.813, 6.184, 15.868], [-10.128, 6.128, 16.091], [0.451, 3.969, 16.077], [-8.319, 4.087, 16.118], [-5.32, 4.596, 16.111], [-11.349, 11.354, 16.049], [-3.328, 8.82, 16.009], [-12.553, 9.017, 16.362], [-3.852, 1.957, 16.538], [-9.984, 8.802, 16.456], [-1.195, 2.09, 16.263], [-7.313, 9.235, 16.471], [-8.463, 14.119, 18.244], [-8.647, 11.47, 17.955], [-5.658, 15.661, 18.594], [-11.081, 15.218, 18.264], [-11.079, 12.611, 18.354], [-8.248, 16.732, 18.476], [-13.479, 16.463, 18.458], [-13.564, 13.461, 17.305], [-10.616, 17.894, 18.432], [-15.817, 17.652, 18.395], [-16.022, 14.847, 18.689], [-13.124, 19.015, 18.294], [-18.429, 18.709, 18.397], [-18.486, 16.15, 18.357], [-15.656, 20.23, 18.042], [-5.917, 13.038, 18.358], [-21.096, 17.15, 18.49], [-18.097, 21.265, 18.275], [-7.101, 14.893, 20.642], [-7.272, 12.3, 20.552], [-7.441, 9.668, 20.64], [-9.59, 16.005, 20.62], [-9.758, 13.393, 20.526], [-9.925, 10.777, 20.632], [-12.063, 17.158, 20.616], [-12.285, 14.523, 20.559], [-12.443, 11.906, 20.602], [-14.547, 18.335, 20.608], [-14.73, 15.668, 20.693], [-14.889, 13.004, 20.604], [-17.008, 19.455, 20.577], [-17.247, 16.836, 20.634], [-17.447, 14.157, 20.59], [-19.516, 20.556, 20.636], [-19.71, 17.95, 20.628], [-19.902, 15.278, 20.559], [-8.411, 14.165, 22.858], [-8.601, 11.532, 22.858], [-5.727, 15.669, 22.858], [-10.905, 15.293, 22.858], [-11.095, 12.66, 22.858], [-8.221, 16.798, 22.858], [-13.399, 16.422, 22.858], [-13.589, 13.788, 22.858], [-10.715, 17.926, 22.858], [-15.893, 17.55, 22.858], [-16.083, 14.917, 22.858], [-13.209, 19.055, 22.858], [-18.387, 18.679, 22.858], [-18.576, 16.045, 22.858], [-15.703, 20.183, 22.858], [-5.917, 13.036, 22.858], [-21.07, 17.174, 22.858], [-18.197, 21.312, 22.858], [-7.069, 14.917, 25.081], [-7.259, 12.284, 25.081], [-7.449, 9.651, 25.081], [-9.563, 16.045, 25.081], [-9.753, 13.412, 25.081], [-9.943, 10.779, 25.081], [-12.057, 17.174, 25.081], [-12.247, 14.541, 25.081], [-12.437, 11.908, 25.081], [-14.551, 18.302, 25.081], [-14.741, 15.669, 25.081], [-14.931, 13.036, 25.081], [-17.045, 19.431, 25.081], [-17.235, 16.798, 25.081], [-17.424, 14.165, 25.081], [-19.538, 20.559, 25.081], [-19.728, 17.926, 25.081], [-19.918, 15.293, 25.081]]}, "notes_on_the_results": {"warnings": ["The first layer has been pulled out of shape. For 1 of its 18 Mo, the nearest atom of the film's other layers is 3.58 Å away, against 2.70 Å as it was laid. Parting the film just behind that layer wasn't calculated."]}, "run_times": ["search of a film's placings with PET-MAD (168 atoms): 202 s on 16 vCPUs (AMD EPYC).", "r²SCAN+rVV10 relaxation of a slab, 5 runs (72 to 168 atoms): 58 to 1,039 s each on 16 vCPUs (AMD EPYC)."]}